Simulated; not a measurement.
{"formula": "Hf2AgIn3", "space_group": "P4/mmm", "property": "optical response and colour of a metal", "method": {"name": "r²SCAN", "program": "dft", "known_error": "In our tests on 21 metals, its reflectance near 633 nm missed the measured one by 4 percentage points in the median, but by 19 to 28 in copper, TiN and AuAl₂, and in an earlier test by 38 in VN."}, "notes": ["The spectrum is that of independent particles, without local fields or spin–orbit coupling. The free electrons' damping isn't calculated, but taken as 0.1 eV. The transitions between bands are smeared by 0.1 eV, and their lifetimes, which would smooth peaks and dips, are left out.", "A reflectance is a flat surface's at normal incidence, and the colour is that of its mirror reflection in daylight. They and ε are means over polarisations. The film is free-standing and has that mean ε, and the sunlight is AM1.5G. The sphere is far smaller than the wavelength, and a value for a range is a mean over photon energy. The dip is the lowest clear local minimum from 390 to 750 nm, and its place is only rough.", "The lowest plasmon is taken as the first energy at which ε₁ rises through zero with an ε₂ under 2, or under 5 if that zero is sharp. The strongest peak of energy loss can lie far higher. Over 8 eV ε₁ often grazes zero, so the plasmon can be many eV wide, and another zero could have counted. Its energy hasn't been tested against measurement."], "values": {"unscreened_plasma_energy_of_free_electrons_eV": 4.47, "least_unscreened_plasma_energy_over_polarisations_eV": 3.88, "polarisation_of_plasmon_and_onset": "across c", "lowest_plasmon_eV": 13.28, "interband_onset_eV": null, "reflectance_percent": {"450 nm": 54, "550 nm": 54, "633 nm": 56, "650 nm": 56}, "permittivity_at_633_nm": {"ε1": 2.6, "ε2": 25}, "dip_in_reflectance": {"wavelength_nm": 490, "reflectance_percent": 51}, "interband_ε2": {"0.5 eV": 41, "0.75 eV": 33, "1 eV": 24, "1.25 eV": 23, "1.5 eV": 25, "2 eV": 24, "3 eV": 21, "5 eV": 7.8}, "colour_CIELAB": {"L*": 78, "a*": 2, "b*": 0, "C*": 2}, "sunlight_absorbed_by_an_opaque_piece_percent": 43, "daylight_through_a_10_nm_film_percent": 20, "width_of_hyperbolic_range_eV": 0.0, "absorption_of_a_small_sphere_in_water_um2_per_um3": {"400 to 700 nm": 11, "700 to 1350 nm": 5.1}, "mean_interband_ε2_from_800_to_2500_nm": 28}, "structure": {"cell": {"a": 3.123, "c": 12.814}, "sites": [["Hf", "2g", 0, 0, 0.3283], ["Ag", "1a", 0, 0, 0], ["In", "1d", 0.5, 0.5, 0.5], ["In", "2h", 0.5, 0.5, 0.1587]], "relaxed_in": "r²SCAN", "starting_structure": "a calculated one from the Alexandria database"}, "ground_state": {"method": "r²SCAN", "program": "dft", "energy_above_hull_meV_per_atom": 38, "magnetic_order": "none"}, "notes_on_the_results": {"notes": ["The free electrons' plasma energy is 4.47 eV (4.7 across c and 3.9 along c). The plasmon is given for light polarised across c, where the crystal conducts best. That polarisation's ε₁ first rises through zero at 1.12 eV, but with an ε₂ of 26 that is too damped to count as a plasmon. The lowest zero that is sharp, or has little loss, is the plasmon at 13.28 eV.", "For light polarised across c, the ε₂ of the transitions between bands is already over 1 at 0.3 eV, the lowest energy that is looked at, so no onset is given. A clear window, in which it stays under 1 just above the plasmon, is looked for only where the plasmon lies under 5 eV.", "At 633 nm, by axis, ε is 4.8 + 26i across c and −1.7 + 25i along c. Depending on the polarisation, it reflects 55% across c and 58% along c, a contrast of 3 points.", "The absorption of a small sphere of it in water has no strong, clear peak between 0.5 and 5 eV, but rises to 65 μm² per μm³ by 5 eV. The sphere's plasmon needs ε₁ near −3.5 and a small ε₂.", "From 1.88 eV to 2.29 eV, ε₁ is negative for one polarisation and positive for another, and that is the widest of several such stretches. But to count as hyperbolic it has to be larger in size than ε₂ in both, and no such range is 0.05 eV wide. Within that stretch it comes nearest at 1.96 eV, where ε is 4.8 + 26i across c and −1.7 + 24i along c."]}, "run_times": {"this_property": ["r²SCAN single point with independent-particle optics (6 atoms, 484 k-points, 242-point k-mesh for the optics, 103 bands, k·p interpolation between the k-points): 70 s on 4 vCPUs (Intel Xeon)."]}}